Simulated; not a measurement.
{"formula": "NiInGaO4", "space_group": "Imma", "property": "electric field gradients and quadrupole couplings", "method": {"name": "r²SCAN+U (U = 2.4 eV on Ni)", "program": "our DFT code", "known_error": "In our tests on 74 crystals, none a known magnet or with a U, 83 quadrupole couplings lay typically 10% from the measured ones, but small ones can be far off, and in four salts with nearly degenerate d orbitals Fe's Mössbauer splittings were mostly 1.6 to 3 times too large."}, "notes": ["The gradients are for atoms at rest. Vzz is the tensor's principal value of largest size. A coupling is the size of eQVzz/h, for the isotope's tabulated quadrupole moment Q (Stone, IAEA, INDC(NDS)-0833, 2021). A site's number counts its element's sites in the structure's order.", "Spin–orbit coupling is left out, which can move the gradients at and beside In. In our tests it moved some heavy elements' by next to nothing, and Bi's in Bi₂Se₃ by over half.", "The gradient at Ni is less sure than the known error says. In our repeats of gradients over 0.3 × 10²¹ V/m² that passed our other checks, our DFT code's and VASP's sizes differed by over a quarter at 17 of 48 sites of Ni and 12 of 44 of Ir, against 4% of all others.", "The gradients are those of the magnetic state, whose order, uneven filling of the orbitals or slight distortion can give a site a gradient or an asymmetry that the structure's symmetry forbids. Where it makes a site's atoms differ, the largest is given. An NQR line leaves out the hyperfine field of that order, which would split it.", "The remaining notes are on the crystal's structure and ground state.", "In our tests on oxides of divalent Mn or Ni, the gap in r²SCAN with a U was mostly too narrow, by up to 1.8 eV.", "r²SCAN+U can choose the wrong magnetic order, or give one to a crystal that really has none."], "caution": "Some of these results are doubtful; see the notes after them.", "structure": {"cell": {"a": 5.998, "b": 6.157, "c": 8.508}, "sites": [["Ni", "4c", 0.25, 0.25, 0.25], ["In", "4a", 0, 0, 0], ["Ga", "4e", 0, 0.25, 0.6275], ["O", "8h", 0, 0.0074, 0.2524], ["O", "8i", 0.2499, 0.25, 0.4945]], "relaxed_in": "r²SCAN+U (U = 2.4 eV on Ni)", "starting_structure": "a calculated one from the Alexandria database"}, "values": {"sites": {"Ni": {"Vzz_1e21_V_per_m2": -0.44, "asymmetry": 0.02, "isotope": "61Ni", "quadrupole_coupling_size_MHz": 1.74, "highest_NQR_line_MHz": 0.871}, "In": {"Vzz_1e21_V_per_m2": -2.32, "asymmetry": 0.99, "isotope": "115In", "quadrupole_coupling_size_MHz": 43.3, "highest_NQR_line_MHz": 6.61}, "Ga": {"Vzz_1e21_V_per_m2": -1.35, "asymmetry": 0.62, "Vzz_axis": "along b", "isotope": "69Ga", "quadrupole_coupling_size_MHz": 5.6, "highest_NQR_line_MHz": 2.98}, "O1": {"Vzz_1e21_V_per_m2": 7.42, "asymmetry": 0.18, "isotope": "17O", "quadrupole_coupling_size_MHz": 4.59, "highest_NQR_line_MHz": 1.37}, "O2": {"Vzz_1e21_V_per_m2": 6.43, "asymmetry": 0.1, "isotope": "17O", "quadrupole_coupling_size_MHz": 3.98, "highest_NQR_line_MHz": 1.19}}}, "ground_state": {"method": "r²SCAN+U", "program": "our DFT code", "energy_above_hull_meV_per_atom": 43, "magnetic_order": "antiferromagnetic"}, "notes_on_the_results": {"notes": ["By Löwdin's projections, Ga's p orbital along the axis of Vzz holds 0.42 electrons, and the two across it 0.41 each on average. These counts move charge from anions to cations, so they compare only between sites with like neighbours, and to about 0.03 electron. In our tests an imbalance of under 0.2 electron followed the gradient poorly.", "Where the asymmetry is near 1, Vzz's sign and axis say little."]}, "run_times": {"this_property": ["Our DFT code, r²SCAN+U single point with electric field gradients (28 atoms, 144 k-points, spin-polarised): 45 s on 16 vCPUs (AMD EPYC).", "Our DFT code, r²SCAN+U single point (28 atoms, 144 k-points, spin-polarised): 56 s on 16 vCPUs (AMD EPYC).", "Together these used 27 vCPU-minutes."]}}